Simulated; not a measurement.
{"film": "CoSi", "face": "CoSi(100)", "precursor": "Co(CO)3(NO)", "co_reactants": ["SiHCl3", "H2"], "about": "A calculated cycle of thermal atomic layer deposition (ALD), in growth on one face of the film itself, so it says nothing of nucleation on another material. Its values are calculated, and use a measurement only where they say so. The precursor and the process may never have been tried, and volatility wasn't calculated. * marks an adsorbed species, (g) a gas and (s) a solid. Formulas show which atoms are joined, and no multiple bonds.", "caveat": "In rev-vdW-DF2's tests of this slab with Cl, CO and an adatom, a finer k-mesh than the energies' moved an energy of adsorption by up to 0.008 eV (0.5%), a wider cell (where the site was the same) by 0.005 eV (0.3%), and more held layers by 0.01 eV (0.7%), where the percentages are of those energies' mean size. The clean slab has no moment in rev-vdW-DF2, but r²SCAN+rVV10 has a magnetic state that is 20 meV an atom lower, which isn't used.", "series": ["Thermal ALD on CoSi(100) with SiHCl3 and then H2, in which the metal's precursor changes", "Thermal ALD on CoSi(100) from Co(CO)3(NO), in which the co-reactant changes", "Thermal ALD from Co(CO)3(NO) and SiHCl3 and then H2, in which the film or its face changes"], "conditions": "Co(CO)3(NO) at 10 Pa for 2 s, then SiHCl3 at 100 Pa for 10 s, then H2 at 100 Pa for 10 s, each followed by 5 s in vacuum.", "method": {"slab": "The slab was cut from the crystal at rev-vdW-DF2's lattice (a = 4.419 Å), and is 7.5 Å thick, with its lowest 50% of atoms held and Co and Si outermost. In rev-vdW-DF2 it had the lowest surface energy, by only 1 to 3%, of 29 endings of 6 low-index faces that aren't polar, each in its smallest cell, at chemical potentials midway between those of the film's equilibria with its two neighbouring solids.", "dft": "Plane-wave PAW DFT in our DFT code. Each adsorbed fragment and each step was calculated alone on a slab about 11 to 14 Å wide. Learned potentials proposed poses and paths, and rev-vdW-DF2 gave the structures and the adsorbates' harmonic vibrations. r²SCAN+rVV10, optB88-vdW and RPBE are single points on those. optB88-vdW is close kin to rev-vdW-DF2, so their agreement shows little. RPBE has no dispersion, and can leave a molecule unbound on those structures, which acts as a false barrier to its landing, so its kinetics means little for bulky precursors. r²SCAN+rVV10 would make this slab a magnet, so for states with a moment it ran without spin, and rev-vdW-DF2's change with spin was added. ", "network": "The steps were listed by rule: the loss of each ligand, the scissions of small fragments, chosen transfers of H and of ligands, and the ways to volatile products. A step outside that list may be faster. A metal complex or silane that any of our cycles doses is taken only in the pose in which it lands, even where a step makes it on the face. Some have a form that is lower by 0.2 to about 2 eV, so such a step can be far too slow. No step here joins C* to C2*, which can matter. ", "rates": "Harmonic transition-state theory, on the adsorbates' own modes less a saddle's lowest, with those under 50 cm⁻¹ raised to that, and ideal gases with their full entropy. There's no tunnelling, and equivalent paths count once. Diffusion and a molecule's landing in its adsorbed state are assumed to have no barrier. An atom joins or leaves a solid, with no barrier, as a bare adatom. On a flat face a lone one usually lies well above the solid, so the last ligand may leave more easily at a real step or island. A metal atom can also do so with one of the face's O, as at a kink, and in a further run with one halogen. Either can give etching, which may or may not be real. Where DFT's layers of a compound film's own elements, or of Al or Zn, gather into islands, atoms also pass straight between those and the solids, which can speed etching as well as growth, though a step's values are a lone adatom's. Other atoms first have to leave theirs.", "simulation": "Our own mean-field rate equations, with 15 sites a nm² and nothing fitted to measurements, ran from the clean face for up to 100 cycles. Residues can go on building up for thousands, so even a growth that isn't marked as still changing may later fall, or stop. By-products never return, one with a metal, Si or B but no C or H leaves no faster than its vapour pressure in that functional allows (where it isn't also a reactant, and the calculated solids and 100 Pa of O2 can make it up; RPBE's is often many powers of ten above the others', and can give false etching), and the face keeps its structure. In a cycle, residues stay on top and block the face, and a solid that their chemical potentials favour is only noted. The precursor was also run by itself, on the steps that all its cycles on this face share, and once more with its metal's carbides, nitrides, oxides and phosphides free to grow and one atomic layer of the film within reach. Any carbon of its own can also become graphite, with no barrier, in a third such run, and in no other. In those three its own O, and its N except on a nitride, are crowded as its other fragments are. No other solid has a surface of its own, so the model can miss the growth of an oxide that ends a real window. The cycles ended sooner only where they repeated exactly, or were very slow to integrate. Any others are marked as still changing if their deposit varied by over 5% plus 0.005 atoms a nm² in the last 30, unless they swing. A swing's mean can depend on the time steps. The metal and each calculated compound of the film's two elements can grow, with no barrier to nucleation or to mixing, though a bare metal atom reaches a compound only through its pure solid, and one atomic layer of the earlier film can react in each cycle, or in the whole of a reactant's run by itself. Many windows rest on that depth. Si or B that nothing takes up stays adsorbed, so its dose limits itself by assumption. Bare foreign adatoms that are under 1e-20 a site name no solid, unless the face also holds islands of them, or bare carbon chains.", "crowding": "A fragment's binding weakens as in DFT's layers of it, or of one with the same two or more atoms other than H, and steeply beyond the densest, which a small cell can make too sharp for a large ligand. Any other, and NH3, is raised by the layer's spreading pressure times its van der Waals footprint, and if it's volatile by at most its binding. Any attraction in DFT's layers is left out, unless single atoms gather into islands. A gas with a calculated vapour pressure counts as volatile above 1e-4 Pa, a sharp switch that can itself start or stop the growth. Only this cycle's own layers lend their curves, so another cycle on this face may crowd the same fragment differently. A molecule that may lie on top of the layer takes almost no room, so one that evaporates slowly can pile up past a layer. A metal complex's saddle is raised as its reactants are, and any other by the mean of its two sides. There are no hydrogen bonds between unlike species, so NH3 and H2O are hindered too much. In 5678 of our rev-vdW-DF2 calculations of a fragment or a saddle in a layer of another, made after this rule was chosen, the mean rise was 0.52 eV, and 0.80 eV by this rule, whose mean error was 0.50 eV (77% of the rises' mean size). 40% of those layers were of O, CO, Cl or F, and 75% on pure metals. A full layer can jam, since a step's products need their whole size in it, which can give a false lack of growth. Growth can be very sensitive to those sizes: making one residue 7% smaller cut one cycle's a hundredfold, and giving fragments that differ only in H their own sizes, in place of one, moved some onsets by over 200 K, in several functionals alike. The model also assumes that H crowds only H, that bare metal atoms crowd only each other, that a co-reactant's own O, N, halogen, Si, B, Al or Zn species crowd only each other (but for O beside a halide or oxide precursor), and that all the rest crowd each other. In DFT's layers those groups do crowd each other. The assumption stands in for a real layer's defects and for reactions on top of it, so the groups' amounts can add up to more than a real face holds. One further run has a single group."}, "checks_against_measurements": ["This model missed our pass mark against published processes (70% of each outcome right, and temperatures within 50 K, better than guessing their median and 75% in order). So did an earlier version, whose cases guided its changes. It ran at its own doses, on flat faces, and is fitted to no case, but wasn't built blind to any. Growth counted, self-limited or not, at any temperature that the paper tried, unless one foreign solid stayed favoured. The figures are rev-vdW-DF2's. Its new cases are too few for a pass. Of 6 processes that grew the metal, it grew it in 3, but all of those are just old cases with one more dose. In 6 that grew an oxide or a nitride, it grew no metal, but nothing else either. For 7 precursors, its temperatures of decomposition were a mean 219 K from the published ones (42% of the absolute temperature; +162 K with its sign), or 120 K (23%; +40 K) if their carbon can become graphite, against 85 K for guessing their median. Many of the published ones are only upper bounds, and one is disputed. On the old cases, which are no test of the changes, it grew the metal in 19 of the 24 that did (RPBE in 4, and rev-vdW-DF2 in 2 if every adsorbate crowds every other), and wrongly in 3 of the 11 that didn't. It was off by 78 K (16%; +58 K) in 18 lowest reported temperatures of growth, against 47 K for guessing, and by 267 K (50%; +255 K) in 8 of decomposition, or 126 K (24%; +37 K) with graphite, against 86 K. Temperatures outside 50 to 650 °C count as those ends, and without graphite 9 of the 15 precursors didn't decompose below 650 °C. Most of the processes that grew the metal burn the ligands of Ru, Rh or Ir, and none confirms the model's growth from a chloride, or of a silicide or an aluminide.", "Against the tabulated enthalpies of 26 whole reactions of 12 precursors (halides, carbonyls and RuO₄), for each molecule of precursor, the mean absolute error was 1.57 eV (47% of the mean size) in rev-vdW-DF2, 1.59 (47%) in r²SCAN+rVV10, 1.94 (57%) in optB88-vdW and 1.76 (52%) in RPBE. Every one was too far uphill in every method, so the methods' spread doesn't show this error. VASP repeated three of them in all but RPBE, and was a further 0.05 to 0.36 eV uphill (2% to 13% of the error). In rev-vdW-DF2, 93 differences between them of over 0.3 eV (5.1 on average) were 15% off, and 95% had the right sign. So rev-vdW-DF2 missed our pass mark (0.5 eV and 15%). For 3 that burn two precursors' ligands, the mean absolute error was 5.53 eV (8.9% of the mean size) in rev-vdW-DF2, 4.46 (7.1%) in r²SCAN+rVV10, 5.67 (9.1%) in optB88-vdW and 4.88 (7.8%) in RPBE. So rev-vdW-DF2 missed our pass mark (the same).", "Against 15 barriers of small molecules on Ru, Rh, Ir and NiAl, derived from measurements (three are those of functionals that match molecular beams, one of them RPBE), the mean absolute error was 0.41 eV (46% of the mean size) in rev-vdW-DF2, 0.50 (55%) in r²SCAN+rVV10, 0.35 (39%) in optB88-vdW and 0.16 (18%) in RPBE. On average rev-vdW-DF2 put the 7 from the gas 0.56 eV (77%) too low, the 5 splittings on the surface 0.29 eV (31%) too low and the 3 recombinations 0.28 eV (22%) too high. In rev-vdW-DF2, 29 differences between them of over 0.2 eV (0.87 on average) were 58% off, and 86% had the right sign. So rev-vdW-DF2 missed our pass mark (0.2 eV and 25%, with differences under 50% off and 85% right in sign). RPBE met it. Trends between faces are barely tested. No measured case had a halogen, a precursor or a large ligand, or was on Mo or a silicide.", "Against 9 binding energies of H, O and small molecules on Ru, Rh and Ir, derived from measurements, the mean absolute error was 0.33 eV (29% of the mean size) in rev-vdW-DF2, 0.49 (43%) in r²SCAN+rVV10, 0.33 (29%) in optB88-vdW and 0.29 (25%) in RPBE. In rev-vdW-DF2, all of them were too strong. RPBE's error is mostly that of NH₃ and two alkanes, which it binds too weakly or not at all. In rev-vdW-DF2, 7 differences between them of over 0.2 eV (0.61 on average) were 25% off, and 100% had the right sign. So rev-vdW-DF2 missed our pass mark (0.2 eV and 25%, with differences under 50% off and 85% right in sign). Trends between faces are barely tested. No measured case had a halogen, a precursor or a large ligand, or was on Mo or a compound."], "this_network": {"fragments": 68, "steps": {"with a saddle": 92, "with no saddle on their lowest proposed path": 5, "with an estimated top": 3, "dropped, since a fragment of theirs falls apart by itself": 1}, "layers": 22}, "how_steps_are_given": "All are for the bare face, and count from reactants that lie apart, so crowding changes them. A rate is the constant times each reactant's coverage, and a landing's is for one site at its dose's pressure. The bonds and the prefactor are rev-vdW-DF2's, and the prefactor goes with the electronic barrier at 300 °C. The lists of fastest steps rank only scissions, chosen transfers and desorption, and not additions or most other reverse steps, which may be faster.", "cycle": {"simulation": "rev-vdW-DF2's at 225 °C", "outcome": "growth, off the film's composition; the deposit rises steeply with a longer dose of Co(CO)3(NO), to several layers", "its last cycle's balance for each Co atom, to two figures, without traces but with side reactions, which an endless supply of gas can make huge": "Co(CO)3(NO)(g) + 0.36 SiHCl3(g) + 0.5 H2(g) → 0.17 Co2Si(s) + 0.66 Co(s) + 0.18 SiCl4(g) + 3 CO(g) + 0.76 NO(g) + 0.33 HCl(g) + 0.19 NH3(g) + 0.24 H2O(g)", "route": "One closed route along that cycle's net flows, for one unit of Co. Others run beside it, so its net reaction needn't be the balance. On balance this route takes up no SiHCl3 and H2.", "net": {"reaction": "Co(CO)3(NO)(g) → Co(s) + 3 CO(g) + NO(g)", "electronic energy, and free energy at 200, 300 and 400 °C with each gas at 1 bar, in eV": {"rev-vdW-DF2": [3.87, 1.66, 1.24, 0.83], "r²SCAN+rVV10": [3.62, 1.41, 1.0, 0.59], "optB88-vdW": [3.76, 1.55, 1.14, 0.73], "RPBE": [3.52, 1.32, 0.9, 0.49]}, "agreement": "The functionals agree on the sign at 300 °C, where they differ by up to 0.34 eV, or 32% of its mean size.", "by_other_methods": {"about": "Enthalpy at 298 K, partly from measurement. The gases and the solid's free atoms are in each method, in Gaussians, with rev-vdW-DF2's vibrations. It has no spin–orbit coupling, whose lowering of a heavy atom would put deposition further downhill. No rate or simulation uses it. Against the tabulated enthalpies of 12 reductions of gaseous halides and oxides by H₂, the mean absolute error was 0.46 eV (20% of the mean size) in ωB97M-V, 0.55 (23%) in ωB97M(2) and 0.35 (15%) in CCSD(T). So ωB97M-V missed our pass mark (0.5 eV and 15%). On the 26 reactions by which the slabs' methods were checked, the mean absolute error was 0.72 eV (21% of the mean size) in ωB97M-V, 0.85 (25%) in ωB97M(2) and 0.32 (9.4%) in CCSD(T). On the 3 that burn ligands, the mean absolute error was 1.68 eV (2.7% of the mean size) in ωB97M-V, 1.68 (2.7%) in ωB97M(2) and 0.32 (2.1%) in CCSD(T) (on the 1 that gave a value). No scored case had Rh or Ir. The double hybrid ωB97M(2) can break down on Ni and Co complexes: it gives 4.0 eV for Ni(CO)4 → Ni + 4 CO, over twice CCSD(T)'s 1.9. No scored case had Co.", "enthalpy_at_25_°C_eV": {"ωB97M-V": 0.49, "ωB97M(2)": 4.28}}}, "doses": [{"dose": "Co(CO)3(NO)", "sum": "Co(CO)3(NO)(g) → Co(s) + 3 CO(g) + NO(g)", "steps": [{"step": "Co(CO)3(NO)(g) → Co(CO)3(NO)*", "rev-vdW-DF2": [-1.92, 0.0, 3.8, 3.7, 3.7], "r²SCAN+rVV10": [-2.33, 0.0, 3.8, 3.7, 3.7], "optB88-vdW": [-1.93, 0.0, 3.8, 3.7, 3.7], "RPBE": [-0.34, 0.0, 0.9, 0.4, 0.2]}, {"step": "Co(CO)3(NO)* → Co(CO)2(NO)* + CO*", "note": "Its top isn't a converged saddle, but is held where a learned potential's was.", "rev-vdW-DF2": [-2.05, 0.0, 13.0, 13.1, 13.1], "r²SCAN+rVV10": [-2.02, 0.0, 13.0, 13.1, 13.1], "optB88-vdW": [-1.99, 0.0, 13.0, 13.1, 13.1], "RPBE": [-2.31, 0.0, 13.0, 13.1, 13.1], "log10_prefactor": 13.1}, {"step": "Co(CO)2(NO)* → Co(CO)(NO)* + CO*", "rev-vdW-DF2": [-0.51, 0.1, 11.8, 12.0, 12.1], "r²SCAN+rVV10": [-0.61, 0.08, 12.0, 12.1, 12.3], "optB88-vdW": [-0.52, 0.1, 11.8, 12.0, 12.1], "RPBE": [-0.57, 0.07, 12.1, 12.2, 12.3], "bonds_at_the_saddle": "Co–C 2.35 Å", "log10_prefactor": 12.9}, {"step": "Co(CO)(NO)* → Co(NO)* + CO*", "rev-vdW-DF2": [0.1, 0.39, 9.2, 10.0, 10.5], "r²SCAN+rVV10": [0.08, 0.45, 8.6, 9.4, 10.0], "optB88-vdW": [0.4, 9.2, 9.9, 10.4], "RPBE": [0.1, 0.3, 10.3, 10.8, 11.2], "bonds_at_the_saddle": "Co–C 3.05 Å", "log10_prefactor": 13.4}, {"step": "Co(NO)* → Co* + NO*", "rev-vdW-DF2": [0.57, 0.75, 4.9, 6.3, 7.2], "r²SCAN+rVV10": [0.69, 0.84, 3.9, 5.5, 6.6], "optB88-vdW": [0.56, 0.72, 5.2, 6.5, 7.4], "RPBE": [0.36, 0.66, 5.8, 7.0, 7.9], "bonds_at_the_saddle": "Co–O 2.57 Å", "log10_prefactor": 12.8}, {"step": "CO* → CO(g)", "times": "3", "rev-vdW-DF2": [2.08, 2.08, -5.6, -1.9, 0.6], "r²SCAN+rVV10": [2.26, 2.26, -7.5, -3.5, -0.7], "optB88-vdW": [2.04, 2.04, -5.2, -1.6, 0.9], "RPBE": [1.72, 1.72, -1.7, 1.3, 3.4], "log10_prefactor": 16.4}, {"step": "NO* → NO(g)", "rev-vdW-DF2": [2.54, 2.54, -10.1, -5.6, -2.5], "r²SCAN+rVV10": [2.53, 2.53, -10.1, -5.6, -2.4], "optB88-vdW": [2.47, 2.47, -9.5, -5.1, -2.0], "RPBE": [2.09, 2.09, -5.4, -1.7, 0.9], "log10_prefactor": 16.7}, {"step": "Co* → Co(s)", "note": "r²SCAN+rVV10's energy is left out, since the adatom's borrowed change with spin wouldn't cancel against the solid's own. That functional's simulation still uses it.", "reaction_energy_eV": {"rev-vdW-DF2": -1.12, "optB88-vdW": -1.08, "RPBE": -0.96}}]}]}, "competing_reactions": {"fastest_steps_of_each_reactant_and_ligand": {"Co(CO)3(NO)*": [{"step": "Co(CO)3(NO)* → Co(CO)3* + NO*", "note": "Its top isn't a converged saddle, but is held where a learned potential's was.", "rev-vdW-DF2": [-1.47, 0.0, 13.0, 13.1, 13.1], "r²SCAN+rVV10": [-1.44, 0.0, 13.0, 13.1, 13.1], "optB88-vdW": [-1.39, 0.0, 13.0, 13.1, 13.1], "RPBE": [-1.76, 0.0, 13.0, 13.1, 13.1], "log10_prefactor": 13.1}, {"step": "Co(CO)3(NO)* → Co(CO)2(NO)* + CO*", "values": "as above"}, {"step": "Co(CO)3(NO)* → Co(CO)3(NO)(g)", "rev-vdW-DF2": [1.92, 1.92, -1.0, 2.5, 4.9], "r²SCAN+rVV10": [2.33, 2.33, -5.4, -1.1, 1.8], "optB88-vdW": [1.93, 1.93, -1.1, 2.3, 4.8], "RPBE": [0.34, 0.34, 13.0, 13.1, 13.1], "log10_prefactor": 19.3}], "SiHCl3*": [{"step": "SiHCl3* → SiCl3* + H*", "note": "In DFT further bonds parted beyond its top.", "rev-vdW-DF2": [0.01, 13.0, 13.0, 13.0], "r²SCAN+rVV10": [-0.49, 0.0, 13.0, 13.1, 13.1], "optB88-vdW": [-0.45, 0.15, 11.6, 11.9, 12.0], "RPBE": [-0.65, 0.04, 12.9, 12.9, 12.9], "bonds_at_the_saddle": "Si–H 2.49 Å", "log10_prefactor": 13.2}, {"step": "SiHCl3* → SiHCl2* + Cl*", "rev-vdW-DF2": [11.7, 11.9, 12.0], "r²SCAN+rVV10": [-0.89, 0.0, 13.0, 13.0, 12.9], "optB88-vdW": [-0.51, 0.22, 10.7, 11.0, 11.3], "RPBE": [-0.68, 0.11, 11.8, 12.0, 12.1], "bonds_at_the_saddle": "Si–Cl 2.95 Å", "log10_prefactor": 12.9}, {"step": "SiHCl3* → SiHCl3(g)", "rev-vdW-DF2": [4.6, 6.6, 8.0], "r²SCAN+rVV10": [1.27, 1.27, 3.8, 6.0, 7.5], "optB88-vdW": [1.19, 1.19, 4.6, 6.6, 8.0], "RPBE": [-0.01, 0.0, 13.0, 13.1, 13.1], "log10_prefactor": 17.1}], "H2*": [{"step": "H2* → 2 H*", "rev-vdW-DF2": [0.21, 0.43, 9.6, 10.2, 10.7], "r²SCAN+rVV10": [0.26, 0.42, 9.6, 10.3, 10.7], "optB88-vdW": [0.2, 9.2, 9.9, 10.4], "RPBE": [0.21, 0.47, 9.1, 9.8, 10.4], "bonds_at_the_saddle": "H–H 1.97 Å", "log10_prefactor": 14.0}, {"step": "H2* → H2(g)", "rev-vdW-DF2": [0.66, 0.66, 8.5, 9.6, 10.3], "r²SCAN+rVV10": [0.83, 0.83, 6.6, 8.0, 9.0], "optB88-vdW": [0.59, 0.59, 9.2, 10.2, 10.8], "RPBE": [0.44, 0.44, 10.8, 11.5, 11.9], "log10_prefactor": 15.3}], "CO*": [{"step": "CO* → CO(g)", "values": "as above"}, {"step": "CO* → C* + O*", "rev-vdW-DF2": [1.45, 2.74, -16.5, -11.6, -8.1], "r²SCAN+rVV10": [1.52, 2.84, -17.6, -12.5, -8.9], "optB88-vdW": [1.36, 2.79, -17.1, -12.0, -8.5], "RPBE": [2.04, 3.03, -19.7, -14.2, -10.3], "bonds_at_the_saddle": "C–O 1.86 Å", "log10_prefactor": 12.5}], "NO*": [{"step": "NO* → N* + O*", "rev-vdW-DF2": [-1.33, 0.94, 2.4, 4.0, 5.2], "r²SCAN+rVV10": [-1.61, 0.88, 3.0, 4.5, 5.6], "optB88-vdW": [-1.51, 0.87, 3.1, 4.6, 5.7], "RPBE": [-0.88, 1.24, -0.8, 1.4, 2.9], "bonds_at_the_saddle": "N–O 1.62 Å", "log10_prefactor": 12.3}, {"step": "NO* → NO(g)", "values": "as above"}]}, "the_precursor_alone": {"about": "One dose and purge of the precursor on the clean face at 400 °C, in rev-vdW-DF2's simulation.", "gases_given_off_less_taken_up_per_nm2": {"CO(g)": 100, "Co(CO)3(NO)(g)": -34, "NO(g)": 20, "N2(g)": 6.7, "CO2(g)": 1.1}, "left_on_each_nm2": {"O*": 12}, "one_of_its_routes": "Co(CO)3(NO)(g) → Co(s) + 3 CO(g) + NO(g)", "steps": [{"step": "Co(CO)3(NO)(g) → Co(CO)3(NO)*", "values": "as above"}, {"step": "Co(CO)3(NO)* → Co(CO)2(NO)* + CO*", "values": "as above"}, {"step": "Co(CO)2(NO)* → Co(CO)(NO)* + CO*", "values": "as above"}, {"step": "Co(CO)(NO)* → Co(NO)* + CO*", "values": "as above"}, {"step": "Co(NO)* → Co* + NO*", "values": "as above"}, {"step": "CO* → CO(g)", "times": "3", "values": "as above"}, {"step": "NO* → NO(g)", "values": "as above"}, {"step": "Co* → Co(s)", "values": "as above"}]}, "by_thermodynamics": {"about": "Each reactant's most favourable overall reaction by itself or with the film, whatever its rate, among the calculated solids and this network's gases, by rev-vdW-DF2's free energy at 300 °C.", "Co(CO)3(NO)": {"reaction": "13/2 CoSi(s) + Co(CO)3(NO)(g) → 15/4 Co2Si(s) + 1/4 Si3N4(s) + 2 SiO2(s) + 3 C(s)", "electronic energy, and free energy at 200, 300 and 400 °C with each gas at 1 bar, in eV": {"rev-vdW-DF2": [-11.88, -10.16, -9.83, -9.49], "r²SCAN+rVV10": [-13.62, -11.89, -11.56, -11.22], "optB88-vdW": [-12.88, -11.16, -10.83, -10.49], "RPBE": [-9.12, -7.4, -7.07, -6.73]}, "agreement": "The functionals agree on the sign at 300 °C, where they differ by up to 4.49 eV, or 46% of its mean size."}, "SiHCl3": {"reaction": "1/4 CoSi(s) + SiHCl3(g) → 1/4 CoSi2(s) + 3/4 SiCl4(g) + 1/2 H2(g)", "electronic energy, and free energy at 200, 300 and 400 °C with each gas at 1 bar, in eV": {"rev-vdW-DF2": [-0.05, -0.13, -0.14], "r²SCAN+rVV10": [-0.06, -0.13, -0.14, -0.16], "optB88-vdW": [-0.03, -0.1, -0.11], "RPBE": [0.04, -0.03, -0.04, -0.05]}}, "H2": "none"}, "decomposition_in_the_gas": {"method": "Single points in Gaussian bases in our DFT code, on PBE0-D3(BJ) structures, for the single steps that a search with the learned potential OrbMol-v2 found likeliest. Saddles have transition-state theory's rates, and bonds that break without one a ceiling, from rejoining at every collision. The rates are for 10 Pa of the vapour in 100 Pa of N2, and are forward ones alone, so less is lost where the products rejoin. Surfaces, chains and routes of several steps aren't counted, and can be far faster. Against 5 measured rates of silanes' and aluminium alkyls' eliminations at high pressure, the rates were off by a mean factor of 18.1 in ωB97M-V, 19.8 in PBE0-D3(BJ) and 86.0 in r²SCAN-D4. As free-energy barriers, in ωB97M-V, 8 differences between them of over 0.2 eV (0.68 on average) were 29% off, and 100% had the right sign. So ωB97M-V missed our pass mark (tenfold, with differences under 50% off and 85% right in sign). No transition metal's rate was checked, nor the slowing at low pressure. These rates aren't in the simulation.", "Co(CO)3(NO)": {"fastest_at_400_°C": "Co(CO)3(NO) → Co(CO)2(NO) + CO", "doubts": ["Some of these results are doubtful; see the notes after them."], "log10 of a ceiling on the calculated channels' forward rate per second at 200, 300 and 400 °C": {"ωB97M-V": [3.1, 4.5, 5.4], "PBE0-D3(BJ)": [1.3, 3.2, 4.4], "r²SCAN-D4": [-2.5, 0.6, 2.5], "ωB97M(2)": [-10.8, -5.6, -2.1]}, "notes_on_the_results": {"doubts": ["The energy of Co(CO)3(NO) → Co(CO)2(NO) + CO by ωB97M(2) lies 78 kJ/mol outside the other functionals' 125 to 198 (all electronic). Either side may be wrong.", "CCSD(T)'s energy of Co(CO)3(NO) → Co(CO)2(NO) + CO isn't given, as its restricted orbitals can't hold opposed spins."]}}, "SiHCl3": {"fastest_at_400_°C": "SiHCl3 → SiCl2 + HCl", "log10 of the calculated channels' forward rate per second at 200, 300 and 400 °C": {"ωB97M-V": [-18.0, -12.5, -8.6], "PBE0-D3(BJ)": [-16.2, -11.0, -7.4], "r²SCAN-D4": [-15.6, -10.5, -7.0], "ωB97M(2)": [-18.8, -13.1, -9.2], "CCSD(T)": [-18.4, -12.8, -8.9]}}, "H2": {"fastest_at_400_°C": "H2 → 2 H", "log10 of a ceiling on the calculated channels' forward rate per second at 200, 300 and 400 °C": {"ωB97M-V": [-39.8, -31.6, -25.8], "PBE0-D3(BJ)": [-38.0, -30.1, -24.5], "r²SCAN-D4": [-39.4, -31.3, -25.6], "ωB97M(2)": [-39.8, -31.6, -25.8], "CCSD(T)": [-40.2, -31.9, -26.1]}}}}, "simulated_growth": {"about": "Simulated every 25 °C. Growth is the metal's atoms a nm² in the last cycle, and counts from 0.15. That deposit may then still be changing, by tenfold or more. What one reactant deposits otherwise is named at about that share, and etching is a net loss of the metal. Such rates assume an endless supply of gas. Self-limited growth needn't be saturated, since the cycle may clear the residues that stop a reactant by itself. A window is where growth is self-limited, the metal's share of the deposit is within 9 at.% of the film's, the precursor doesn't go on depositing with its residues, and no foreign solid is named. One is named only if it's favoured at the end of every dose (in unlimited growth, of the precursor's), among the elements and the incomplete set of compounds, nearly all binary, that were calculated. The face also has to hold over one atom a nm² of each of its foreign elements, even if only in whole ligands, so a solid may be favoured within a window too. Of several, the one that gains most for each of its atoms is named, though another may be more stable. Where the cycles swing, and no solid passes that test in all of them, one that passes it in over half of them is named. Here the precursor by itself gets up to 2,900 s, which end in up to 600 doses of 2 s. Wherever growth passed those tests as self-limited, up to five cycles were also run with the precursor's dose 100 times as long, and likewise with that of any co-reactant with Al or Zn. The precursor's part of a deposit is its metal, and that co-reactant's is all the rest. Unless that part was then under 4.5 atoms a nm², or under 7.5 times the usual growth, whole runs followed with the dose 10 and 100 times as long, and one that swings gives its mean. A rise from one length to the next is steep if each usual dose's length adds over 0.15 atoms a nm², and over a quarter of the usual growth. Growth doesn't count as self-limited where that part passes 45 atoms a nm² (80 for the precursor on a metal, with a co-reactant of Si or B, or with one of Al or Zn where the precursor alone deposits under 0.15) with or after a steep rise, even if it then levels off. Where the hundredfold dose gave under 45, but over 13.5 and over 22.5 times the usual growth, a dose 1,000 times as long was run too, which counts only if its own rise is steep. All those runs start from the clean face, which a longer dose can poison sooner, so a rise can be missed. The amounts are given up to 400 °C, and not for the further runs. All four functionals put every checked deposition from a halide, a carbonyl or RuO4 too far uphill, by about half of its enthalpy's mean size, so a lack of growth, or etching, may be false even where they agree.", "doubt": "At 225 to 325 °C in RPBE the deposit's ratio of Si to Co is over an eighth off 1, so some or all of it is another silicide or the metal, though it counts as CoSi. Any metal from the precursor by itself grows at this compound face's rates, though it would soon cover the face, so such growth may be false. The precursor's carbon has no sink in the model's main runs, so any that stays shuts the face, and limits the growth by assumption. A lack of deposition by the precursor alone, or a window's upper end, is therefore no sign that it's stable. Only bare C atoms and chains become graphite, so any other fragments can jam the face, and delay that by over 100 K. Growth counts as self-limited at 400 to 425 °C in rev-vdW-DF2, though it's unlimited at a lower temperature. Only thresholds tell the two apart, so it may still rise in step with the dose. Growth counts as self-limited at 350 to 425 °C in optB88-vdW, but may not be saturated, since at up to 100 K less the deposit rises steeply with a longer dose. At 150 °C in r²SCAN+rVV10 the cycles don't settle, but swing, and their mean is given. Such swings need the model's uniform layer, and may not be real. Up to 400 °C the film is etched as CoCl2 in only some functionals (400 °C in RPBE), so that may be their error. Near or below the simulated amounts of N* and O*, DFT's layers rebuild the face or react, so their saturation is unsure, and a real face may go on reacting.", "rev-vdW-DF2": {"outcomes": {"50 °C": "no growth of CoSi, with solid SiO2 favoured", "75 to 100 °C": "no growth of CoSi, with solid Si3N4 favoured", "125 to 150 °C": "self-limited growth, off the film's composition, with solid SiO2 favoured", "175 °C": "growth, off the film's composition, with solid SiO2 favoured; the deposit rises steeply with a longer dose of Co(CO)3(NO), to several layers", "200 to 275 °C": "growth, off the film's composition; the deposit rises steeply with a longer dose of Co(CO)3(NO), to several layers", "300 to 375 °C": "unlimited growth, off the film's composition, with solid SiO2 favoured", "400 to 425 °C": "self-limited growth, off the film's composition", "450 °C": "growth, off the film's composition; the deposit rises steeply with a longer dose of Co(CO)3(NO), to several layers", "475 °C": "unlimited growth, off the film's composition, with solid SiO2 favoured", "500 to 600 °C": "etching; a dose converts or removes nearly all of the main solid within reach, so the amounts may depend on that assumed depth", "625 to 650 °C": "etching; a dose converts or removes nearly all of the main solid within reach, so the amounts may depend on that assumed depth; the precursor by itself deposits more if its residues can form CoN (which is unstable to its elements at 300 °C, and so stands for an impure film)"}, "°C": [100, 150, 250, 300, 350, 400], "Co in a cycle": [0, 4.1, 20, 25, 34, 36, 30], "Si in a cycle": [0.025, 0.39, 4.2, 4.2, 3.1, 2.4, 1.1], "Co from the precursor alone, with no sink for its carbon": [0, 0, 0.0068, 0.53, 1.5, 2.2, 2.9], "the same if its residues can form solids": [0, 0.0092, 0.42, 1.5, 2.2, 2.9], "Co from the precursor alone, if its residues can form solids, and its carbon graphite, with no barrier": [0, 0.0092, 0.41, 1.5, 2.2, 2.9], "atoms a nm² in a cycle with longer doses of Co(CO)3(NO)": {"175 °C": {"times as long": [1, 10, 100], "Co": [7.8, 40, 290], "Si": [1.5, 1.5, 1.5]}, "200 °C": {"times as long": [1, 10, 100], "Co": [20, 96, 370], "Si": [4.2, 4.2, 4.2]}, "225 °C": {"times as long": [1, 10, 100], "Co": [28, 90, 380]}, "250 °C": {"times as long": [1, 10, 100], "Co": [25, 100, 340], "Si": [4.2, 4.2, 4.2]}, "275 °C": {"times as long": [1, 10, 100], "Co": [29, 110, 290], "Si": [3.5, 3.5, 3.5]}, "400 °C": {"times as long": [1, 10, 100], "Co": [30, 76, 340], "Si": [1.1, 1.1]}}, "still_changing_in_the_last_cycle": "100 °C", "C left in broken ligands by its first dose": [0, 0, 0, 0, 0, 0, 0], "at_100_°C_where_the_cycles_give_no_growth": {"left_on_each_nm2": {"Co(CO)(NO)*": 4.1, "Si*": 3.4, "SiCl3*": 1.6, "SiCl*": 0.82}}}, "r²SCAN+rVV10": {"°C": [100, 150, 250, 300, 350, 400], "Co in a cycle": [0, 2.5, 4.3], "Si in a cycle": [0.018, 15], "Co from the precursor alone, with no sink for its carbon": [0, 0, 0.02, 0.022, 0.1, 12, 15], "the same if its residues can form solids": [0, 0, 0.49], "Co from the precursor alone, if its residues can form solids, and its carbon graphite, with no barrier": [0, 0, 0.49], "atoms a nm² in a cycle with longer doses of Co(CO)3(NO)": {"225 °C": {"times as long": [1, 10, 100], "Co": [7.6, 37], "Si": [5.1, 5.8]}}, "where_the_layer_swings_from_cycle_to_cycle_so_that_the_last_ones'_mean_is_given": "150 °C", "C left in broken ligands by its first dose": [0, 0, 0, 0, 0, 0, 0], "at_125_°C_where_the_cycles_give_no_growth": {"left_on_each_nm2": {"Co(CO)(NO)*": 4.1, "Cl*": 1.3, "SiCl2*": 0.59}, "most_limiting_step": "Co(CO)(NO)* → Co(NO)* + CO*, in the dose and purge of H2. Its barrier on the bare face is 0.45 eV. Made ten times faster both ways, it raises the growth a few cycles later from 0.00022 to 0.017, the most of 16 tried that pile up no residue."}}, "optB88-vdW": {"outcomes": {"50 to 75 °C": "no growth of CoSi, with solid SiO2 favoured", "100 °C": "no growth of CoSi, with solid Si3N4 favoured", "125 to 175 °C": "self-limited growth, off the film's composition, with solid SiO2 favoured", "200 to 250 °C": "self-limited growth, off the film's composition", "275 to 325 °C": "growth, off the film's composition; the deposit rises steeply with a longer dose of Co(CO)3(NO), to several layers", "350 to 450 °C": "self-limited growth, off the film's composition", "475 °C": "unlimited growth, off the film's composition", "500 to 650 °C": "etching; a dose converts or removes nearly all of the main solid within reach, so the amounts may depend on that assumed depth"}, "°C": [100, 150, 250, 300, 350, 400], "Co in a cycle": [0, 3.3, 18, 11, 16, 25, 26], "Si in a cycle": [0, 0.14, 1.0, 2.1, 2.1, 0, 0], "Co from the precursor alone, with no sink for its carbon": [0, 0.0059, 0, 0.023, 0.17, 0.32, 0.39], "the same if its residues can form solids": [0, 0.0092, 1.4, 1.1, 0.87, 0.74, 0.66], "Co from the precursor alone, if its residues can form solids, and its carbon graphite, with no barrier": [0, 0.0092, 1.4, 1.1, 0.87, 0.74, 0.66], "atoms a nm² in a cycle with longer doses of Co(CO)3(NO)": {"250 °C": {"times as long": [1, 10, 100], "Co": [11, 34], "Si": [2.1, 2.1, 2.1]}, "275 °C": {"times as long": [1, 10, 100], "Co": [12, 51, 220], "Si": [2.5, 2.5, 2.5]}, "300 °C": {"times as long": [1, 10, 100], "Co": [16, 66], "Si": [2.1, 2.1, 2.1]}, "325 °C": {"times as long": [1, 10, 100], "Co": [20, 70], "Si": [0.96, 0.99, 0.99]}}, "C left in broken ligands by its first dose": [0, 0, 0, 0, 0, 0, 0], "at_100_°C_where_the_cycles_give_no_growth": {"left_on_each_nm2": {"Co(CO)(NO)*": 4.1, "SiCl3*": 2.7, "Cl*": 0.85, "Si*": 0.3}}}, "RPBE": {"outcomes": {"50 to 175 °C": "no growth of CoSi, with solid SiO2 favoured", "200 °C": "self-limited growth, with solid SiO2 favoured", "225 to 325 °C": "self-limited growth", "350 °C": "unlimited growth, with solid SiO2 favoured", "375 °C": "no growth of CoSi", "400 to 450 °C": "etching", "475 to 650 °C": "etching; a dose converts or removes nearly all of the main solid within reach, so the amounts may depend on that assumed depth"}, "°C": [100, 150, 250, 300, 350, 400], "Co in a cycle": [0.034, 0.045, 2.5, 0.62, -1.0], "Si in a cycle": [0.034, 0.045, 1.9, 1.4, 0.51, -1.0], "Co from the precursor alone, with no sink for its carbon": [0.032, 0.041, 0.072, 0.13, 0.15, 0.16, 0.18], "the same if its residues can form solids": [0.032, 0.042, 0.087, 0.13, 0.15, 0.16, 0.18], "Co from the precursor alone, if its residues can form solids, and its carbon graphite, with no barrier": [0.032, 0.042, 0.087, 0.13, 0.15, 0.16, 0.18], "atoms a nm² in a cycle with longer doses of Co(CO)3(NO)": {"200 °C": {"times as long": [1, 10, 100], "Co": [2.0, 9.2], "Si": [2.5]}, "300 °C": {"times as long": [1, 10, 100], "Co": [4.5, 16], "Si": [1.4, 2.1, 5.1]}, "325 °C": {"times as long": [1, 10, 100], "Co": [4.0, 14], "Si": [0.94, 1.9, 6.8]}}, "earlier_cycles_that_did_grow_where_the_last_doesn't,_if_ten_or_more": {"150 °C": 10, "175 °C": 39}, "C left in broken ligands by its first dose": [0, 0, 0, 0, 0, 0, 0], "at_175_°C_where_the_cycles_give_no_growth": {"left_on_each_nm2": {"NO*": 3.9, "Cl*": 0.092}, "most_limiting_step": "NO* → N* + O*, in the dose and purge of H2. Its barrier on the bare face is 1.24 eV. Made ten times faster both ways, it raises the growth a few cycles later from 0.15 to 0.51, the most of 29 tried that pile up no residue."}}, "rev-vdW-DF2, if every adsorbate crowds every other": {"50 to 100 °C": "no growth of CoSi, with solid SiO2 favoured", "125 °C": "self-limited growth, off the film's composition, with solid SiO2 favoured", "150 °C": "the equations couldn't be integrated", "175 to 275 °C": "growth, off the film's composition; the deposit rises steeply with a longer dose of Co(CO)3(NO), to several layers", "300 to 475 °C": "unlimited growth, off the film's composition, with solid SiO2 favoured", "500 °C": "self-limited growth, off the film's composition", "525 °C": "growth, off the film's composition; the deposit rises steeply with a longer dose of Co(CO)3(NO), to several layers", "550 to 600 °C": "unlimited growth, off the film's composition, with solid SiO2 favoured", "625 °C": "etching; the precursor by itself deposits more if its residues can form CoN (which is unstable to its elements at 300 °C, and so stands for an impure film)", "650 °C": "etching; a dose converts or removes nearly all of the main solid within reach, so the amounts may depend on that assumed depth; the precursor by itself deposits more if its residues can form CoN (which is unstable to its elements at 300 °C, and so stands for an impure film)"}, "rev-vdW-DF2, if a metal atom can join or leave the film with one halogen, as at a kink": {"50 °C": "no growth of CoSi, with solid SiO2 favoured", "75 to 100 °C": "no growth of CoSi, with solid Si3N4 favoured", "125 to 150 °C": "self-limited growth, off the film's composition, with solid SiO2 favoured", "175 °C": "growth, off the film's composition, with solid SiO2 favoured; the deposit rises steeply with a longer dose of Co(CO)3(NO), to several layers", "200 to 275 °C": "growth, off the film's composition; the deposit rises steeply with a longer dose of Co(CO)3(NO), to several layers", "300 to 375 °C": "unlimited growth, off the film's composition, with solid SiO2 favoured", "400 to 425 °C": "self-limited growth, off the film's composition", "450 °C": "growth, off the film's composition; the deposit rises steeply with a longer dose of Co(CO)3(NO), to several layers", "475 °C": "unlimited growth, off the film's composition, with solid SiO2 favoured", "500 to 600 °C": "etching; a dose converts or removes nearly all of the main solid within reach, so the amounts may depend on that assumed depth", "625 to 650 °C": "etching; a dose converts or removes nearly all of the main solid within reach, so the amounts may depend on that assumed depth; the precursor by itself deposits more if its residues can form CoN (which is unstable to its elements at 300 °C, and so stands for an impure film)"}}, "one_simulated_cycle": {"about": "Cycle 16 of rev-vdW-DF2's simulation at 225 °C, on each nm². Only the largest amounts are given.", "doses": [{"dose": "Co(CO)3(NO)", "gases_given_off_less_taken_up": {"CO(g)": 83, "Co(CO)3(NO)(g)": -28, "NO(g)": 21, "N2(g)": 0.47, "CO2(g)": 0.11}, "left_after_its_purge": {"O*": 6.5, "N*": 5.7, "CoCl2*": 0.49}, "change_in_solids": {"Co(s)": 28}}, {"dose": "SiHCl3", "gases_given_off_less_taken_up": {"SiHCl3(g)": -9.9, "SiCl4(g)": 5.0, "HCl(g)": 3.7, "H2(g)": 3.1, "SiCl2(g)": 0.28, "N2(g)": 0.26, "H2O(g)": 0.042}, "left_after_its_purge": {"O*": 6.5, "N*": 5.2, "CoCl2*": 3.8}, "change_in_solids": {"Co(s)": -13, "Co2Si(s)": 4.6}}, {"dose": "H2", "gases_given_off_less_taken_up": {"H2(g)": -17, "H2O(g)": 6.5, "HCl(g)": 5.5, "NH3(g)": 5.2}, "left_after_its_purge": {"CoCl2*": 0.49}, "change_in_solids": {"Co(s)": 3.3}}]}, "simulated_window_up_to_400_°C": {"rev-vdW-DF2": "none", "r²SCAN+rVV10": "none", "optB88-vdW": "none", "RPBE": "225 to 325 °C", "agreement": "The functionals disagree on whether there is one.", "rev-vdW-DF2, if every adsorbate crowds every other": "none", "rev-vdW-DF2, if a metal atom can join or leave the film with one halogen, as at a kink": "none", "what the precursor's own deposition leaves of each window if its carbon can also become graphite with no barrier": {"RPBE": "225 to 325 °C"}, "self-limited growth, without the window's other conditions": {"rev-vdW-DF2": "125 to 150 and 400 °C", "r²SCAN+rVV10": "150 to 225 °C", "optB88-vdW": "125 to 250 and 350 to 400 °C", "RPBE": "200 to 325 °C"}}}